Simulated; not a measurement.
{"formula": "Nb3Fe8In", "space_group": "P3m1", "property": "band gap", "method": {"name": "HSE06, without phonons or spin–orbit coupling", "program": "dft", "known_error": "In our tests HSE06 closed several narrow gaps, of up to 0.3 eV, and an optical one of 0.75 eV. A zero can also be false where the real crystal has a lower symmetry."}, "notes": ["The remaining notes are on the crystal's structure and ground state.", "r²SCAN puts the magnetic metals Cr, Fe and Co too low in energy beside many of their compounds, so one that has been made can seem unstable, most of all where that element is among its competing phases.", "r²SCAN can give a metal moments that are too large, or that the real one lacks, and can choose the wrong order."], "structure": {"cell": {"a": 4.903, "c": 7.975}, "sites": [["Nb", "1a", 0, 0, 0], ["Nb", "1a", 0, 0, 0.3797], ["Nb", "1b", "1/3", "2/3", 0.4935], ["Fe", "1c", "2/3", "1/3", 0.4366], ["Fe", "1c", "2/3", "1/3", 0.9362], ["Fe", "3d", 0.498, 0.502, 0.19], ["Fe", "3d", 0.8347, 0.1653, 0.6838], ["In", "1b", "1/3", "2/3", 0.8741]], "relaxed_in": "r²SCAN", "starting_structure": "a calculated one from the Alexandria database"}, "values": {"band_gap_eV": 0.0}, "ground_state": {"method": "r²SCAN", "program": "dft", "energy_above_hull_meV_per_atom": 25, "band_gap_eV": 0.0, "magnetic_order": "ferrimagnetic"}, "notes_on_the_results": {"notes": ["Neither spin has a gap at the Fermi level in HSE06."]}, "run_times": {"this_property": ["HSE06 single point with band energies (12 atoms, 144 k-points, bands at 6 k-points, spin-polarised): 3.4 min on 16 vCPUs (AMD EPYC).", "HSE06 single point (12 atoms, 144 k-points, spin-polarised): 1.8 min on 16 vCPUs (AMD EPYC).", "Together these used 83 vCPU-minutes."]}}